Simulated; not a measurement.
{"formula": "RhPt", "space_group": "R-3m", "property": "orbital make-up of the electronic states", "method": {"name": "r²SCAN, with Löwdin's projections of the states", "program": "our DFT code", "known_error": "In our tests on 61 crystals, our DFT code and VASP agreed within 0.05 eV on a centre and 1 point on a share nine times in ten, but another choice of orbitals often changes a share by 10 to 60% of itself, and typically moves a centre by 0.1 eV, or by 0.3 for an early metal's d and 0.7 for a metal's p."}, "notes": ["Our DFT code projects the states on free atoms' orbitals, made orthogonal by Löwdin's method, and our own script averages over energy, so counts and shares are approximate.", "A shell's centre is the mean energy of the middle 80% of its filled states, over all its element's atoms, and its marks are the means around their 10% and 90% points. Its count includes its share of the bonds, so a formally empty shell has one too.", "Energies are from the Fermi level, and states are counted down to −12 eV. A shell may have gaps between its marks, so its centre is a mean and needn't be a level. Weight in a distant band can pull a mark far out, and the centre too.", "Densities of states are of both spins, and are converged to about 5%, except beside narrow peaks and in dips. Those at the Fermi level are averaged over about 0.1 eV, so beside a steep edge they take in its tail.", "The rest of the states lies in shells that aren't named, such as most elements' outer s, or in no orbital, as between the atoms. Most metals' empty p shells aren't projected on, so their neighbours' counts and shares take in part of that weight.", "These states are calculated without spin–orbit coupling, which would split Pt 5d."], "values": {"filled_shells": {"Rh 4d": {"electrons_per_atom": 8.1, "centre_eV": -3.06, "lower_mark_eV": -5.5, "upper_mark_eV": -0.6}, "Pt 5d": {"electrons_per_atom": 8.9, "centre_eV": -3.66, "lower_mark_eV": -6.3, "upper_mark_eV": -0.9}}, "states_at_the_fermi_level_per_eV_per_atom": 1.58, "mean_states_per_eV_per_atom_in_ranges_from_the_fermi_level": {"−1.5 to 0 eV": 1.19, "−0.3 to 0 eV": 1.31, "0 to 0.3 eV": 1.81, "0 to 1.5 eV": 0.83}, "shares_at_the_fermi_level_percent": {"Rh 4d": 56, "Pt 5d": 40, "the rest": 4}, "states_at_the_fermi_level_per_eV_per_atom_of_its_element": {"Rh 4d": 1.77, "Pt 5d": 1.26}}, "structure": {"cell": {"a": 2.735, "c": 26.922}, "sites": [["Rh", "6c", 0, 0, 0.1276], ["Pt", "6c", 0, 0, 0.3772]], "relaxed_in": "r²SCAN", "starting_structure": "a calculated one from the Alexandria database"}, "ground_state": {"method": "r²SCAN", "program": "our DFT code", "energy_above_hull_meV_per_atom": 20, "magnetic_order": "none"}, "notes_on_the_results": {"notes": ["Within 1.5 eV of the Fermi level the density of states, per eV and atom and averaged over about 0.1 eV, is highest (1.85) at +0.15 eV. Within 1.5 eV of the Fermi level it is lowest (0.24) at +1.45 eV.", "The remaining notes are on the crystal's structure and ground state.", "The crystal lies 20 meV per atom above another structure of this formula, one from Alexandria in space group I4_1/amd."]}, "run_times": {"this_property": ["Our DFT code, r²SCAN single point with density of states (4 atoms, 15×15×15 k-mesh, 28×28×28 k-mesh for the density of states): 27 s on 16 vCPUs (Intel Xeon)."]}}